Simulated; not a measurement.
{"formula": "Ge7Si9", "space_group": "Pm", "property": "Bader charges", "method": {"name": "r²SCAN, with Bader's analysis of the density", "program": "our DFT code", "known_error": "In our tests on over 100 crystals, our DFT code's and VASP's mean charges of an element differed by 0.01 e in the median, and by about 0.3 e at most, in perchlorates, where our DFT code's match a calculation with all the electrons."}, "notes": ["Sites are numbered by element in the order of the structure's list, and are given only where an element's atoms differ by 0.05 e or more.", "A Bader charge is not an oxidation state: in a salt it's usually smaller, and in an alloy it also counts how the atoms share the space.", "Our own script averages the atoms' charges, and gives any maximum of the density on a bond between two like atoms of a non-metal or metalloid to those atoms."], "values": {"mean_charges_e": {"Ge": -0.21, "Si": 0.16}, "charges_of_unlike_sites_e": {"Ge1": -0.27, "Ge2": -0.28, "Ge3": -0.28, "Ge4": -0.28, "Ge5": -0.18, "Ge6": -0.27, "Ge7": -0.1, "Ge8": -0.1, "Ge9": -0.1, "Ge10": -0.27, "Ge11": -0.35, "Ge12": -0.18, "Ge13": -0.18, "Ge14": -0.09, "Si1": 0.18, "Si2": 0.1, "Si3": 0.08, "Si4": 0.1, "Si5": 0.26, "Si6": 0.27, "Si7": 0.1, "Si8": 0.08, "Si9": 0.27, "Si10": 0.27, "Si11": 0.18, "Si12": 0.19, "Si13": 0.27, "Si14": 0.26, "Si15": 0.02, "Si16": 0.1, "Si17": 0.09, "Si18": 0.1}, "mean_basin_volumes_Å3": {"Ge": 22.8, "Si": 19.9}}, "structure": {"cell": {"a": 5.534, "b": 3.914, "c": 31.312, "beta": 89.98}, "sites": [["Ge", "1a", 0, 0, 0], ["Ge", "1a", -0.0007, 0, 0.2492], ["Ge", "1a", -0.0011, 0, 0.5006], ["Ge", "1a", -0.0005, 0, 0.7494], ["Ge", "1a", 0.7393, 0, 0.3125], ["Ge", "1a", 0.7395, 0, 0.5642], ["Ge", "1a", 0.751, 0, 0.0647], ["Ge", "1a", 0.7498, 0, 0.814], ["Ge", "1a", 0.9892, 0, 0.3768], ["Ge", "1b", 0.2397, 0.5, 0.8778], ["Ge", "1b", 0.24, 0.5, 0.6261], ["Ge", "1b", 0.2502, 0.5, 0.3763], ["Ge", "1b", 0.489, 0.5, 0.0646], ["Ge", "1b", 0.4895, 0.5, 0.813], ["Si", "1a", 0.7399, 0, 0.4392], ["Si", "1a", 0.7406, 0, 0.9384], ["Si", "1a", 0.7417, 0, 0.1875], ["Si", "1a", 0.7403, 0, 0.6878], ["Si", "1a", 0.9883, 0, 0.6268], ["Si", "1a", 0.9896, 0, 0.8776], ["Si", "1a", 0.9987, 0, 0.1275], ["Si", "1b", 0.2414, 0.5, 0.1279], ["Si", "1b", 0.2506, 0.5, 0.0006], ["Si", "1b", 0.2496, 0.5, 0.7493], ["Si", "1b", 0.2508, 0.5, 0.25], ["Si", "1b", 0.25, 0.5, 0.5007], ["Si", "1b", 0.4897, 0.5, 0.3122], ["Si", "1b", 0.4886, 0.5, 0.563], ["Si", "1b", 0.4982, 0.5, 0.1883], ["Si", "1b", 0.4989, 0.5, 0.4394], ["Si", "1b", 0.4983, 0.5, 0.6882], ["Si", "1b", 0.4992, 0.5, 0.9395]], "relaxed_in": "r²SCAN", "starting_structure": "a calculated one from the Open Quantum Materials Database"}, "ground_state": {"method": "r²SCAN", "program": "our DFT code", "energy_above_hull_meV_per_atom": 8, "magnetic_order": "none"}, "notes_on_the_results": {"notes": ["The remaining notes are on the crystal's structure and ground state.", "At its size, the gap in r²SCAN is typically 20 to 40% too narrow, by our tests, and can be under half the real one."]}, "run_times": {"this_property": ["Our DFT code, r²SCAN single point with Bader charges (32 atoms, 60 k-points): 42 s on 16 vCPUs (Intel Xeon)."]}}